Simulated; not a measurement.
{"formula": "C14H6CaCuN2O8", "space_group": "P2_1/c", "property": "effective masses", "method": {"name": "r²SCAN+rVV10 without spin–orbit coupling or phonons, as the bare bands' conductivity masses, averaged over each edge's carriers at 300 K", "program": "The DFT code and BoltzTraP2 26.3.1"}, "notes": ["A carrier's mass is the harmonic mean over directions.", "The distance to the next band is the least at one k-point, among the states within 0.1 eV of the edge.", "A density-of-states mass is that of one band with both spins which would hold as many carriers.", "The moments are held in their order, which a real crystal may have lost at 300 K. Another order, even of nearly the same energy, can halve or double a heavy mass.", "Values are capped at 50 mₑ. A heavier mass is only rough, and the interpolation's noise can make it far too light.", "Coordinates of k are in the reciprocal axes of the conventional cell.", "The remaining notes are on the crystal's structure and ground state.", "r²SCAN binds monovalent Cu in oxides too weakly against divalent Cu and the metal, by about 0.1 eV for each Cu atom in our test against measurement. So it makes Cu₂O unstable against CuO and Cu, though the real one is stable.", "Without a U, the gap in r²SCAN+rVV10 of a compound with moments on an open d shell can be several times too narrow.", "r²SCAN+rVV10 can choose the wrong magnetic order, or give one to a crystal that really has none."], "caution": "Some of these results are doubtful; see the notes after them.", "structure": {"cell": {"a": 4.845, "b": 15.169, "c": 9.469, "beta": 105.25}, "sites": [["Ca", "2a", 0, 0, 0], ["Cu", "2d", 0.5, 0, 0.5], ["C", "4e", 0.1515, 0.0199, 0.6792], ["C", "4e", 0.1823, 0.1856, 0.7264], ["C", "4e", 0.2598, 0.1109, 0.6622], ["C", "4e", 0.2806, 0.2331, 0.192], ["C", "4e", 0.4404, 0.642, 0.4456], ["C", "4e", 0.4605, 0.2294, 0.0991], ["C", "4e", 0.4645, 0.6923, 0.9574], ["O", "4e", 0.0268, 0.5089, 0.7489], ["O", "4e", 0.2285, 0.6411, 0.499], ["O", "4e", 0.2431, 0.5414, 0.1114], ["O", "4e", 0.4176, 0.0762, 0.0735], ["N", "4e", 0.4327, 0.1151, 0.5722], ["H", "4e", 0.0432, 0.1795, 0.7989], ["H", "4e", 0.2181, 0.1721, 0.2346], ["H", "4e", 0.3246, 0.6915, 0.0297]], "relaxed_in": "r²SCAN+rVV10", "starting_structure": "a measured one from the Crystallography Open Database"}, "values": {"electron_mass_mₑ": "over 50", "electron_masses_by_direction_mₑ": {"at 7° from a": 34, "along b": "over 50", "at 7° from the normal to the ab plane": "over 50"}, "electron_density_of_states_mass_mₑ": 11, "effective_density_of_conduction_states_at_300_K_per_cm3": 9.3e+20, "conduction_bottom_at": "Γ", "distance_to_the_next_conduction_band_of_its_spin_eV": 0.0, "distance_to_the_conduction_bottom_of_the_other_spin_eV": 0.29, "hole_mass_mₑ": 21, "hole_masses_by_direction_mₑ": {"along b": 9.3, "at 13° from a": 32, "at 13° from the normal to the ab plane": "over 50"}, "hole_density_of_states_mass_mₑ": 11, "effective_density_of_valence_states_at_300_K_per_cm3": 8.9e+20, "valence_top_at": "zone-boundary point k = (0.5, 0.5, 0)", "distance_to_the_next_valence_band_of_its_spin_eV": 0.0, "distance_to_the_valence_top_of_the_other_spin_eV": 0.57}, "ground_state": {"method": "r²SCAN+rVV10", "program": "dft", "energy_above_hull_meV_per_atom": 191, "magnetic_order": "ferromagnetic", "kind_of_order_is_decided_in_this_method": false}, "notes_on_the_results": {"notes": ["Electrons, whose edge lies at Γ: 34.0 mₑ at 7° from a, 190 along b and 230 at 7° from the normal to the ab plane, with a harmonic mean of 77. Their density-of-states mass, that of one band with both spins which would hold as many carriers as all their valleys do, is 11.1 mₑ. At the edge's own wavevector, the next band of its spin lies 0.01 eV higher. Among the states within 0.1 eV of the edge, that vertical distance falls to zero. The other spin's edge lies about 0.29 eV higher.", "Holes, whose edge lies at the zone-boundary point k = (0.5, 0.5, 0): 9.26 mₑ along b, 31.9 at 13° from a and 180 at 13° from the normal to the ab plane, with a harmonic mean of 20.7. Their density-of-states mass, that of one band with both spins which would hold as many carriers as all their valleys do, is 10.8 mₑ. Two bands of one spin meet at the edge, to within 5 meV. The other spin's edge lies about 0.57 eV lower.", "HSE06 puts the valence top at zone-boundary point k = (0, 0.5, 0.5), so the holes' masses may differ from these.", "HSE06 puts the conduction bottom in the other spin, so the electrons' masses may differ from these.", "The gap of these bands, 1.84 eV, is well under HSE06's, 3.71, but HSE06 can overstate the gaps of such compounds, so either may be the nearer.", "The remaining notes are on the crystal's structure and ground state.", "The magnetic order is undecided, since the lowest states are too close to rank with confidence."], "on_the_method": {"known_error": "We have no test on magnets or on bands as narrow as its electrons' and holes', whose masses depend strongly on the functional, and whose real carriers often hop as small polarons."}}, "run_times": {"this_property": ["r²SCAN+rVV10 single point with band energies, 4 runs (64 atoms, 64 k-points, spin-polarised): from 74 s (bands at 38 k-points) to 4.7 min (bands at 320 k-points) on 16 vCPUs (AMD EPYC), summing to 12 min.", "BoltzTraP2, band interpolation and Boltzmann transport (64 atoms, 8 bands, 143 irreducible k-points): 2 s on 4 vCPUs (AMD EPYC).", "Together these used 3.3 vCPU-hours."]}}